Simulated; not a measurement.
{"series": "A molecule parts over two of the surface's atoms (the etchant: HCl; the surface: hydroxylated tetragonal SrTiO₃(001), SrO-ended, with 3.3 OH that bridge two Sr and 3.3 lattice OH per nm²; the atoms to which its halves are drawn: Ti and OH)", "what_changes": "the proton's relay", "about": "These values are gathered from the members' own records, and the series may have further members that aren't given here. A pair of members is compared in the methods that have both. The methods disagree on it if two put it in opposite orders, each by more than any stated margin, and it's otherwise too close to tell if one is within that margin. Signs are counted likewise. A percentage is null where the mean size is within the margin. Agreement between methods doesn't show that they're right.", "quantities": [{"quantity": "the reaction energy, in eV", "methods_and_checks": ["Plane-wave PAW DFT on slabs in the DFT code, with no zero-point terms. A learned potential proposed the structures, r²SCAN+rVV10 converged them, and any other method is a single point on those. This sort of step hasn't been checked against measurements. Where 17 saddles from the same search were set against experiments, mostly for small molecules on silicon and metals, r²SCAN+rVV10's energy from the gas was off by 0.38 eV on average (70% of their mean size), and too low in 16. RPBE has no dispersion term, so can put a state that dispersion binds, as it does a large adsorbed molecule, far too high. The methods' agreement is therefore also counted without it. A relay comes back unchanged, so it can't change this energy. Any differences here only show which forms of the surface and the product each case's search found."], "members": [{"member": "H₂O", "note": "Its own record lists a doubt. It's to the lowest product found, which is at another bond or site than the path. The path's own product lies 0.65 eV lower in r²SCAN+rVV10, but is clearly another equation's.", "r²SCAN+rVV10": -0.1, "HSE06-D3(BJ)": -0.21, "rev-vdW-DF2": -0.08, "RPBE": -0.19, "ωB97M-V": -0.15}, {"member": "none", "note": "Its own record lists a doubt. It's to the lowest product found, which is at another bond or site than the path. The path's own product lies 0.88 eV lower in r²SCAN+rVV10, but is clearly another equation's.", "r²SCAN+rVV10": -0.1, "HSE06-D3(BJ)": -0.21, "rev-vdW-DF2": -0.08, "RPBE": -0.18, "ωB97M-V": -0.15}], "agreement": {"margin": 0.03, "all methods but RPBE": {"on_each_member's_sign": {"agree": 2, "disagree": 0}, "on_each_pair's_order": {"agree": 0, "disagree": 0, "too_close_to_tell": 1}}, "all methods": {"on_each_member's_sign": {"agree": 2, "disagree": 0}, "on_each_pair's_order": {"agree": 0, "disagree": 0, "too_close_to_tell": 1}}, "HSE06-D3(BJ) against r²SCAN+rVV10": {"on_each_member's_sign": {"agree": 2, "disagree": 0}, "on_each_pair's_order": {"agree": 0, "disagree": 0, "too_close_to_tell": 1}, "mean_difference": -0.11, "mean_absolute_difference_as_percent_of_the_mean_size": 110.0, "mean_absolute_difference_in_changes_between_members_as_percent_of_their_mean_size": null}, "rev-vdW-DF2 against r²SCAN+rVV10": {"on_each_member's_sign": {"agree": 2, "disagree": 0}, "on_each_pair's_order": {"agree": 0, "disagree": 0, "too_close_to_tell": 1}, "mean_difference": 0.02, "mean_absolute_difference_as_percent_of_the_mean_size": 20.0, "mean_absolute_difference_in_changes_between_members_as_percent_of_their_mean_size": null}, "ωB97M-V against r²SCAN+rVV10": {"on_each_member's_sign": {"agree": 2, "disagree": 0}, "on_each_pair's_order": {"agree": 0, "disagree": 0, "too_close_to_tell": 1}, "mean_difference": -0.05, "mean_absolute_difference_as_percent_of_the_mean_size": 50.0, "mean_absolute_difference_in_changes_between_members_as_percent_of_their_mean_size": null}, "RPBE against r²SCAN+rVV10": {"on_each_member's_sign": {"agree": 2, "disagree": 0}, "on_each_pair's_order": {"agree": 0, "disagree": 0, "too_close_to_tell": 1}, "mean_difference": -0.085, "mean_absolute_difference_as_percent_of_the_mean_size": 85.0, "mean_absolute_difference_in_changes_between_members_as_percent_of_their_mean_size": null}}}]}